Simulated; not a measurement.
{"formula": "BaEuSn", "space_group": "Pnma", "property": "effective masses", "method": {"name": "r²SCAN without spin–orbit coupling or phonons, as the bare bands' conductivity masses, averaged over each edge's carriers at 300 K", "program": "The DFT code and BoltzTraP2 26.3.1", "known_error": "Our tests don't cover masses that fail their checks, or that are from a gap under 0.1 eV."}, "notes": ["Carrier masses, by BoltzTraP2 on the DFT code's bands in r²SCAN without spin–orbit coupling, whose gap is 0.07 eV. They are averaged over the carriers in all of a band edge's valleys at 300 K, with one relaxation time. The figures in these notes are only a guide, and aren't given as values.", "The remaining notes are on the crystal's structure and ground state.", "r²SCAN puts Eu's filled 4f levels too high, which narrows the gap of a compound of divalent Eu or closes it, and its volume can be 5% too small.", "r²SCAN can choose the wrong magnetic order, or give one to a crystal that really has none."], "caution": "Some of these results are doubtful; see the notes after them.", "values": {"electron_mass_mₑ": null, "hole_mass_mₑ": null}, "structure": {"cell": {"a": 8.934, "b": 5.384, "c": 9.937}, "sites": [["Ba", "4c", 0.0222, 0.25, 0.1813], ["Eu", "4c", 0.144, 0.25, 0.5755], ["Sn", "4c", 0.2697, 0.25, 0.8922]], "relaxed_in": "r²SCAN", "starting_structure": "a calculated one from the Alexandria database"}, "ground_state": {"method": "r²SCAN", "program": "dft", "energy_above_hull_meV_per_atom": 0, "magnetic_order": "antiferromagnetic"}, "notes_on_the_results": {"notes": ["Electrons, whose edge lies at Γ: 0.085 mₑ along b, 0.62 along c and 0.95 along a, with a harmonic mean of 0.21. Their density-of-states mass, with all bands and valleys, is 0.36 mₑ. At the edge's own wavevector, the next band of its spin lies 0.54 eV higher. Among the states within 0.1 eV of the edge, that vertical distance falls to about 0.43 eV.", "Holes, whose edge lies at Γ: 2.92 mₑ along b, 23.1 along a and 24.8 along c, with a harmonic mean of 7.05. Their density-of-states mass, with all bands and valleys, is 4.53 mₑ. At the edge's own wavevector, the next band of its spin lies 0.07 eV lower. Among the states within 0.1 eV of the edge, that vertical distance falls to zero.", "With a gap under 0.1 eV the masses are unsure, since a slight error in the levels could close it, or change a light mass greatly.", "The remaining notes are on the crystal's structure and ground state.", "In r²SCAN, a gap as narrow as this crystal's is often half the real one, or less."]}, "run_times": {"this_property": ["r²SCAN single point with band energies, 6 runs (12 atoms, 200 k-points, spin-polarised): from 35 s (bands at 35 k-points) to 4.9 min (bands at 320 k-points) on 16 vCPUs, summing to 9.4 min.", "BoltzTraP2, band interpolation and Boltzmann transport (12 atoms, 36 bands, 607 irreducible k-points): 38 s on 4 vCPUs (AMD EPYC).", "Together these used 2.5 vCPU-hours."]}}